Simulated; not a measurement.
{"formula": "MgPd6Au2", "space_group": "P4_2/mnm", "property": "plasma frequency and Fermi velocity", "method": {"name": "r²SCAN", "program": "The DFT code and BoltzTraP2 26.3.1", "known_error": "In our tests on 28 metals, its plasma frequencies missed the measured ones by 13% in the median and were mostly too high, most of all in the magnets Fe and FeSn, at 1.7 and 2.6 times the measured."}, "notes": ["BoltzTraP2 interpolated the bands from 1290 irreducible k-points. The sums over the Fermi surface are at 300 K, without spin–orbit coupling. The plasma frequency is Drude's, unscreened. All electrons are taken to have one mean free path λ, which isn't calculated. Correlations that make electrons heavier are left out."], "structure": {"cell": {"a": 8.403, "c": 3.967}, "sites": [["Mg", "2a", 0, 0, 0], ["Pd", "4f", 0.3342, 0.3342, 0], ["Pd", "8i", 0.0003, 0.3336, 0], ["Au", "4g", 0.3329, 0.6671, 0]], "relaxed_in": "r²SCAN", "starting_structure": "a calculated one from the Alexandria database"}, "values": {"plasma_frequency_eV": 4.39, "rms_fermi_velocity_1e5_m_per_s": 3.85, "resistivity_times_mean_free_path_1e-16_ohm_m2": 11.9, "lowest_plasma_frequency_eV": 4.34, "highest_plasma_frequency_eV": 4.47, "resistivity_times_mean_free_path_along_best_axis_1e-16_ohm_m2": 10.4, "resistivity_times_mean_free_path_along_worst_axis_1e-16_ohm_m2": 12.8}, "ground_state": {"method": "r²SCAN", "program": "dft", "energy_above_hull_meV_per_atom": 0, "magnetic_order": "none"}, "notes_on_the_results": {"notes": ["The plasma frequency is 4.34 eV in the ab plane and 4.47 along c, with a root mean square of 4.39. On their own k-mesh, these sums have 0.77 states per eV and atom at the Fermi level.", "The resistivity times λ is 12.8 × 10⁻¹⁶ Ω m² in the ab plane and 10.4 along c, with a harmonic mean of 11.9."]}, "run_times": {"this_property": ["r²SCAN single point with band energies, 11 runs (18 atoms, 160 k-points): from 20 s (bands at 40 k-points) to 84 s (bands at 320 k-points) on 16 vCPUs, summing to 9.4 min.", "BoltzTraP2, band interpolation and Boltzmann transport, 5 runs (18 atoms, 13 bands): from 8 s (40 irreducible k-points) to 23 s (1,290 irreducible k-points) on 4 vCPUs (Intel Xeon), summing to 61 s.", "Together these used 2.6 vCPU-hours."]}}